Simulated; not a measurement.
{"formula": "Ag4TiTe4", "space_group": "I-42m", "property": "phonon spectrum", "method": {"name": "harmonic phonons by finite displacements in r²SCAN+rVV10", "program": "The DFT code for the forces and phonopy 4.13 for the interpolation, with our own scripts for the force constants and sums", "known_error": "In our tests of r²SCAN on insulators without moments, the highest optical frequency at Γ, without any longitudinal shift, was typically 1.3% from the measured one (91 crystals) and the entropy at 298 K 1.2% (62), with nine in ten within about 6 and 4%, but one soft polar mode was 30% too low."}, "notes": ["The force constants are from frozen waves at 4 distinct wavevectors, on a superlattice that is at least 12 Å across.", "The LO–TO splitting is from Born charges and ε∞ found by perturbation theory with r²SCAN.", "The optical frequencies at Γ are without the shift of the longitudinal modes.", "The sums over the modes are given whether or not the crystal survives to each temperature, and leave out anharmonicity and thermal expansion.", "An instability between the calculated wavevectors could be missed, as could a weak one to a uniform strain.", "The Debye temperature is that of a Debye spectrum with the same mean frequency, and can lie far from the usual one, which rests on the sound waves.", "The dispersion's lines are in the reciprocal axes of the conventional cell, and run from Γ up to the wave that doubles the primitive cell. A point with * is interpolated, which is least sure for the lowest branches, and can make a real mode imaginary. At ζ = 0 the longitudinal modes have their shift for that direction.", "Wavevectors q are in the reciprocal axes of the conventional cell.", "The values leave out spin–orbit coupling.", "The remaining notes are on the crystal's structure and ground state.", "r²SCAN+rVV10 puts Cu's and Ag's filled d levels too high, so such a compound's gap is typically 0.6 to 1.1 eV too narrow, and can close.", "With spin–orbit coupling a gap in r²SCAN+rVV10 is usually too narrow, so it needn't be nearer the real one than the gap without."], "values": {"has_imaginary_modes": false, "highest_frequency_cm-1": 261, "optical_frequencies_at_gamma_cm-1": [28, 28, 35, 53, 53, 61, 96, 96, 97, 114, 119, 119, 124, 137, 139, 145, 147, 147, 149, 149, 168, 248, 250, 250], "highest_longitudinal_frequency_at_gamma_cm-1": 255, "frequencies_at_zone_boundary_cm-1": {"q = (1/2, 1/2, 0)": [16, 21, 24, 38, 41, 43, 49, 57, 79, 79, 86, 95, 120, 122, 122, 136, 140, 142, 142, 145, 145, 147, 147, 169, 254, 258, 261], "q = (1/2, 0, 1/2)": [19, 24, 33, 35, 36, 52, 53, 61, 69, 80, 92, 93, 117, 122, 124, 131, 136, 142, 143, 143, 146, 149, 150, 167, 251, 255, 255], "q = (0, 0, 1)": [19, 19, 27, 27, 28, 49, 54, 54, 71, 78, 96, 96, 123, 123, 125, 126, 136, 144, 144, 144, 145, 150, 150, 159, 254, 254, 255]}, "dispersion_cm-1": {"(ζ, 0, 0)": {"ζ = 0": [0, 0, 0, 28, 28, 35, 53, 53, 61, 95, 97, 97, 114, 119, 121, 124, 137, 139, 145, 147, 147, 149, 149, 168, 248, 250, 255], "ζ = 1/2*": [18, 25, 34, 36, 37, 46, 58, 59, 69, 84, 85, 96, 120, 120, 123, 131, 135, 142, 143, 144, 145, 149, 150, 167, 251, 255, 255], "ζ = 1": [19, 19, 27, 27, 28, 49, 54, 54, 71, 78, 96, 96, 123, 123, 125, 126, 136, 144, 144, 144, 145, 150, 150, 159, 254, 254, 255]}, "(ζ, ζ, 0)": {"ζ = 0": [0, 0, 0, 28, 28, 35, 53, 53, 61, 95, 97, 97, 114, 119, 121, 124, 137, 139, 145, 147, 147, 149, 149, 168, 248, 250, 255], "ζ = 1/4*": [22, 23, 25, 32, 33, 51, 54, 54, 59, 86, 94, 96, 118, 118, 122, 132, 135, 141, 143, 146, 146, 149, 149, 169, 251, 255, 255], "ζ = 1/2": [16, 21, 24, 38, 41, 43, 49, 57, 79, 79, 86, 95, 120, 122, 122, 136, 140, 142, 142, 145, 145, 147, 147, 169, 254, 258, 261]}, "(0, 0, ζ)": {"ζ = 0": [0, 0, 0, 28, 28, 35, 53, 53, 61, 95, 95, 99, 115, 119, 119, 124, 137, 140, 145, 147, 147, 149, 149, 168, 250, 250, 253], "ζ = 1/2*": [15, 15, 27, 27, 31, 38, 54, 54, 59, 93, 96, 96, 120, 121, 121, 125, 137, 142, 145, 145, 145, 150, 150, 164, 252, 252, 254], "ζ = 1": [19, 19, 27, 27, 28, 49, 54, 54, 71, 78, 96, 96, 123, 123, 125, 126, 136, 144, 144, 144, 145, 150, 150, 159, 254, 254, 255]}}, "density_of_states": {"bin_width_cm-1": 20, "percent_of_modes": [2, 16, 11, 4, 10, 4, 15, 22, 4, 0, 0, 0, 11, 0]}, "mean_frequency_cm-1": 114, "mean_frequency_by_element_cm-1": {"Ag": 87, "Ti": 226, "Te": 112}, "debye_temperature_of_the_mean_frequency_K": 218, "widest_gap_cm-1": 79, "branch_groups": [{"branches": 12, "range_cm-1": [0, 99], "kinetic_energy_percent": {"Ag": 64, "Te": 35}}, {"branches": 11, "range_cm-1": [114, 150], "kinetic_energy_percent": {"Te": 59, "Ag": 37}}, {"branches": 1, "range_cm-1": [159, 169], "kinetic_energy_percent": {"Te": 86, "Ag": 14}}, {"branches": 3, "range_cm-1": [248, 261], "kinetic_energy_percent": {"Ti": 81, "Te": 18}}], "zero_point_energy_meV_per_atom": 21.1, "vibrational_free_energy_meV_per_atom": {"50 K": 19, "100 K": 11, "200 K": -20, "298 K": -62, "600 K": -236, "1000 K": -525}, "vibrational_entropy_J_per_K_mol_atoms": {"50 K": 10.2, "100 K": 21.4, "200 K": 36.4, "298 K": 45.9, "600 K": 63.0, "1000 K": 75.7}, "isochoric_heat_capacity_J_per_K_mol_atoms": {"50 K": 12.5, "100 K": 19.5, "200 K": 23.2, "298 K": 24.1, "600 K": 24.7, "1000 K": 24.9}, "isochoric_specific_heat_at_298_K_J_per_g_K": 0.219, "mean_on_site_force_constant_N_per_m": {"Ag": 61, "Ti": 154, "Te": 119}, "rms_displacement_along_one_axis_at_298_K_Å": {"Ag": 0.177, "Ti": 0.108, "Te": 0.15}, "rms_displacement_along_one_axis_at_0_K_Å": {"Ag": 0.052, "Ti": 0.045, "Te": 0.044}, "rms_displacement_by_axis_at_298_K_Å": {"Ag": {"c": 0.177, "perpendicular to c": 0.177}, "Ti": {"c": 0.11, "perpendicular to c": 0.107}, "Te": {"c": 0.154, "perpendicular to c": 0.148}}}, "structure": {"cell": {"a": 6.408, "c": 12.61}, "sites": [["Ag", "4c", 0, 0.5, 0], ["Ag", "4e", 0, 0, 0.2505], ["Ti", "2a", 0, 0, 0], ["Te", "8i", 0.2428, 0.2428, 0.1226]], "relaxed_in": "r²SCAN+rVV10", "starting_structure": "a calculated one, made by putting other elements into a structure from the Materials Project or the Crystallography Open Database and relaxing it with the learned potential PET-OMat"}, "ground_state": {"method": "r²SCAN+rVV10", "program": "dft", "energy_above_hull_meV_per_atom": 52, "magnetic_order": "none"}, "notes_on_the_results": {"notes": ["The zone's boundary is listed only where a wave doubles the cell. The softest mode there has 51% of its kinetic energy on Ag and 49% on Te, and moves the atoms mostly perpendicular to c. Ag moves furthest."]}, "run_times": {"this_property": ["r²SCAN+rVV10 single point (9 atoms, 128 k-points): 26 s on 4 vCPUs (AMD EPYC).", "r²SCAN+rVV10 single point, 39 runs: from 15 s (9 atoms, 128 k-points) to 38 s (18 atoms, 64 k-points) on 16 vCPUs (AMD EPYC), summing to 18 min.", "r²SCAN DFPT permittivity and Born charges with their ground state (9 atoms, 5×5×5 k-mesh, further k-points of its own for the field's response): 26 s on 16 vCPUs (AMD EPYC).", "phonopy, phonon spectrum and thermal properties from given force constants (9 atoms): 2 s on 4 vCPUs (AMD EPYC).", "phonopy, phonon density of states from given force constants (9 atoms): 1 s on 4 vCPUs (AMD EPYC).", "phonopy, phonon dispersion from given force constants (9 atoms): 1 s on 4 vCPUs (AMD EPYC).", "Together these used 5.0 vCPU-hours."]}}